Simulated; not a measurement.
{"formula": "Mg4Sb2O9", "space_group": "P-3c1", "property": "point defect", "of": {"defect": "Fe on Mg's site", "site": ["Mg", "4d", "1/3", "2/3", 0.3131]}, "method": {"name": "HSE06 supercell at one k-point, with the atoms held where r²SCAN left them after a search in PBEsol, and corrected for its size", "program": "VASP 6.6.1, with our DFT code for the band gap and the permittivities, and pydefect 0.10.1 for the correction", "known_error": "Twelve levels of V to Ni in five semiconductors, none an oxide or halide, lay 0.2 eV too near the valence band on average and up to 0.75."}, "notes": ["An electron that might trap itself beside it wasn't sought. Only the nearest neighbours are listed, so longer bonds may be left out.", "The remaining notes are on the crystal's structure and ground state.", "The gap in r²SCAN is typically 20 to 30% too narrow, by our tests."], "caution": "Some of these results are doubtful; see the notes after them.", "structure": {"cell": {"a": 5.169, "c": 13.962}, "sites": [["Mg", "4d", "1/3", "2/3", 0.0175], ["Mg", "4d", "1/3", "2/3", 0.3131], ["Sb", "4c", 0, 0, 0.1441], ["O", "6f", 0.2864, 0, 0.25], ["O", "12g", 0.0288, 0.3525, 0.9144]], "relaxed_in": "r²SCAN", "starting_structure": "a calculated one from the Alexandria database"}, "values": {"host_band_gap_eV": 4.82, "stable_charges": [2, 1, 0], "transition_levels": [{"charges": "+2/+1", "above_valence_band_eV": 0.02, "below_conduction_band_eV": 4.81}, {"charges": "+1/0", "above_valence_band_eV": 3.02, "below_conduction_band_eV": 1.81}]}, "ground_state": {"method": "r²SCAN", "program": "our DFT code", "energy_above_hull_meV_per_atom": 0, "magnetic_order": "none"}, "notes_on_the_results": {"notes": ["Charges from +4 to −2 were calculated, in a supercell of 120 atoms whose images lie 10.3 Å apart. There, at one mean-value k-point, away from Γ, VASP relaxed 36 defect structures with PBEsol, and then, with r²SCAN, the best at each charge that the defect held. A relaxation stops, often at its first step in the second functional, once it is predicted to gain under 4 meV more in the first or 8 meV in the second, and that gain is counted. One that runs out of steps may have up to 50 meV left. The size correction (after Kumagai and Oba) uses a static permittivity of 8.3 to 11.1 by axis. Of two sites it is on the one that is lowest at a charge of 0, by 0.28 eV in PBEsol. Its other charges were started only there, and on another site its levels may differ.", "VASP then ran HSE06 on five of the defect's structures and on the perfect cell, with the atoms held. Those are the states that were stable in r²SCAN or might become so, with any other spin that lay lowest in PBEsol but that neither of the two could hold, and the hybrid hasn't tested any other charge. The valence-band top is the perfect cell's highest level, moved by r²SCAN's step from its k-point to the true top, and the gap of 4.8 eV is HSE06's by our DFT code. These values leave out spin–orbit coupling, which hardly changes the ground state's gap.", "As the Fermi level rises through the gap, the defect's charge goes from +2 to +1, then 0. (+2/+1) lies 0.02 eV above the valence-band top and 4.81 eV below the conduction-band bottom. (+1/0) lies 3.02 eV above the valence-band top and 1.81 eV below the conduction-band bottom. No negative state was found to be stable in the gap.", "Counting from the valence-band top, the study from r²SCAN's energies, in the same gap, has (+3/+2) at 0.59 eV; (+2/+1) at 0.83 eV; (+1/0) at 3.42 eV.", "At a charge of 0, with four unpaired electrons and 94% of the atoms' spin on one Fe, it has 6 O at 2.04 to 2.22 Å, where Mg had 6 O at 2.05 to 2.14 Å. At a charge of +1, with five unpaired electrons and 87% of the atoms' spin on one Fe, it has 6 O at 2.00 to 2.09 Å, where Mg had 6 O at 2.05 to 2.14 Å. At a charge of +2, with four unpaired electrons and 89% of the atoms' spin on one Fe, it has 6 O at 1.84 to 2.06 Å, where Mg had 6 O at 2.05 to 2.14 Å.", "In HSE06 some of the charge is in a band at a charge of +4, so that state is left out.", "At a charge of +4 at least one starting structure didn't settle, or rearranged the whole cell, and is left out. Where Fe has a partly filled d or f shell, its levels are less sure, since its structures and spins come from semilocal functionals, and a hybrid too can misplace such a shell. That near the valence-band top, and at so high a charge, (+2/+1) may not lie in the gap at all, given the error of the correction for the cell's size.", "In r²SCAN another spin lay about as low at a charge of +2. The hybrid may not have been run with that spin, so such a charge may be more stable than it seems here.", "In the study in r²SCAN, the last hole at a charge of +2 is bound hardly more deeply, if at all, than one that traps itself in the perfect crystal, which gains 0.73 eV with its self-interaction avoided. So it may belong or pass to the host, and that charge may not be stable. HSE06 often makes so wide a gap too narrow, by a few tenths of an eV or, in the widest, by over 2 eV, so levels may lie further from one edge or both than is given, and one just inside the true gap may be missed."]}, "run_times": {"this_property": ["Our DFT code, HSE06 single point (30 atoms, 36 k-points): 46 s on 16 vCPUs (AMD EPYC).", "Our DFT code, r²SCAN single point with band energies (30 atoms, 72 k-points, bands at 4 k-points): 16 s on 4 vCPUs (AMD EPYC).", "Our DFT code, r²SCAN DFPT Γ-point phonons, permittivity and Born charges with their ground state (30 atoms, 36 k-points, further k-points of its own for the field's response): 64 s on 16 vCPUs (AMD EPYC).", "pydefect, finite-size charge corrections, 40 runs: 2 to 4 s each on 4 vCPUs, summing to 1.7 min.", "Its runs, timed or not, include those on the perfect crystal, and the semilocal search for the defect's structures."]}}